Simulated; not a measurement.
{"formula": "Cu2ZnSnSe2S2", "space_group": "Fmm2", "property": "elastic stiffness", "method": {"name": "r²SCAN, from the stresses under strains of about 1% with the atoms relaxed, at 0 K", "program": "dft", "known_error": "In our tests of r²SCAN on semiconductors and insulators without moments, the bulk modulus was typically 6% from the measured one (167 crystals), and the shear modulus 4%, mostly too high (57)."}, "notes": ["The constants are the independent ones, in Voigt's notation, with x along a and y in the plane of a and b.", "The first three moduli are a polycrystal's, as Hill's means of Reuss's and Voigt's bounds, and they give the sound speeds and the Debye temperature. The hydrostatic bulk modulus is a single crystal's, in the limit of zero pressure. The minimum conductivity is Cahill's estimate of what vibrations alone would carry in the same solid fully disordered, at high temperature, and isn't the crystal's.", "An elastically stable crystal can still have unstable vibrations.", "The values leave out spin–orbit coupling.", "The remaining notes are on the crystal's structure and ground state.", "r²SCAN puts Cu's and Ag's filled d levels too high, so such a compound's gap is typically 0.6 to 1.1 eV too narrow, and can close."], "values": {"bulk_modulus_GPa": 70.3, "shear_modulus_GPa": 29.0, "young_modulus_GPa": 76.6, "poisson_ratio": 0.32, "elastically_stable": true, "elastic_constants_GPa": {"C11": 113, "C12": 33.8, "C13": 57.9, "C22": 126, "C23": 57.4, "C33": 95.2, "C44": 38.5, "C55": 40.1, "C66": 16.6}, "density_g_per_cm3": 5.17, "hydrostatic_bulk_modulus_GPa": 70.3, "bulk_modulus_bounds_GPa": [70.3, 70.4], "shear_modulus_bounds_GPa": [26.6, 31.4], "universal_anisotropy_index": 0.9, "bulk_over_shear_modulus": 2.42, "young_moduli_along_x_y_z_GPa": [78.1, 91.9, 51.8], "linear_compressibilities_along_x_y_z_per_TPa": [5.08, 4.38, 4.77], "longitudinal_sound_speed_km_per_s": 4.59, "transverse_sound_speed_km_per_s": 2.37, "mean_sound_speed_km_per_s": 2.65, "debye_temperature_K": 284, "minimum_lattice_thermal_conductivity_W_per_m_K": 0.67}, "structure": {"cell": {"a": 7.794, "b": 7.877, "c": 11.151}, "sites": [["Cu", "8b", 0.25, 0.25, 0], ["Zn", "4a", 0, 0, 0.2283], ["Sn", "4a", 0, 0, 0.7349], ["Se", "8c", 0, 0.2388, 0.3705], ["S", "8d", 0.2447, 0, 0.1036]], "relaxed_in": "r²SCAN", "starting_structure": "a calculated one from the Materials Project"}, "ground_state": {"method": "r²SCAN", "program": "dft", "energy_above_hull_meV_per_atom": 21, "magnetic_order": "none"}, "run_times": {"this_property": ["r²SCAN relaxation in a fixed cell for the elastic constants, 6 runs (8 atoms, 12×12×12 k-mesh): from 3.6 min (5 steps) to 6.4 min (7 steps) on 16 vCPUs (AMD EPYC), summing to 27 min."]}}